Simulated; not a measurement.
{"film": "amorphous InGaZnO₄ of low density (4.75 g/cm³)", "defect": "one added H", "method": "Plane-wave PAW DFT in VASP 6.6.1, with the potentials In_d, Ga_d_GW, Zn, O and H, at 450 eV, in a periodic amorphous cell of about 72 metal atoms, made self-consistent at the one k-point (¼, ¼, ¼). Each run begins with a rough one in PBEsol, which in a charged cell gives a BRMIX warning, as it starts from neutral atoms. Every run is a single point at a structure that r²SCAN relaxed in our DFT code, in a cell that a learned potential had quenched. A defect's structure is a minimum from a search about one site. It needn't be the lowest there, nor its charge the stable one. The cell has one defect for about 100 O, and a uniform background cancels any charge. Its O are matched to the perfect film's by the least movement, which also names any vacant site, and a distance from the defect is from the nearest of that site and its H. r²SCAN and LAK are meta-GGAs, and HSE06 is a screened hybrid. A shift is a core electron's binding energy, as XPS sees it, less its element's mean in the perfect cell. An initial-state shift has no hole, and is that of the depth of r²SCAN's 1s level, for the metals too. A shift with the hole comes from the cost in total energy of taking an electron from one atom's O 1s, In 3d, Ga 2p or Zn 2p shell and out of the cell, while the valence electrons relax, without spin, and the atoms and the other core electrons are held. That cost less the 1s level's depth is set against its mean over eight O, or two atoms of that metal, drawn at random from the perfect cell, and the difference is added to the initial-state shift. A defect's cell is aligned with the perfect one on the levels of the half of the atoms that lie furthest from the defect. The atoms described are any hydroxyl's O, the nearest metal to any H on metal and, where electrons are trapped, the nearby metal or pair of metals whose spheres gain most s electrons in r²SCAN. Beside an H, those must also match the metals that hold the electrons in our DFT code. If that leaves no O or no metal, the most changed one is added, which is that within 4 Å whose 1s level the defect moves most, up or down. In, Ga and Zn count as bonded to O within 2.65, 2.35 and 2.5 Å, and to H within 2.45, 2.2 and 2.25, and H to O within 1.3.", "film's_making": "The film is modelled by 8 cubic, periodic and stoichiometric cells of 168 atoms, with no surface and no hydrogen of their own. A learned potential cooled each from a melt, at 10 K/ps from 1,900 to 700 K, in a swollen box that it then released, which left it less dense, with wider voids. r²SCAN relaxed the cells to zero pressure, though a cube keeps a shear stress of about 1 GPa, and aged them: it put a vacancy (neutral, and +2) or a proton at each O, or a hydride beside each metal atom, relaxed, undid that and relaxed again, and kept any form that was over 0.04 eV lower with no O–O or metal–metal bond. A wider search can still find lower ones. A sputtered or ALD film isn't made so, and its structure may differ.", "known_errors": "An initial-state shift can have the wrong sign beside a defect: in our first 450 or so defects, r²SCAN's hole added 0.4 to 1.0 eV at a hydroxyl, and took 0.3 to 1.0 eV from a metal with trapped electrons, 0.2 ± 0.1 from a hydride's metal and 0.1 ± 0.2 from an O beside a vacancy. Beside a charged defect that was alone, with no free carriers, the shifts would be roughly 0.2 eV higher for each positive charge and lower for each negative one, which can be 100% of them, and that isn't added. The few drawn atoms leave the zero of the shifts with a hole unsure by about 0.04 eV, or 8% of a shift of 0.5 eV. In five defects' cells, a cutoff of 600 eV or four k-points moved r²SCAN's shifts by at most 0.01 eV, or 2% of their mean size. Between gases, such shifts were within about 5% of those of PySCF with all electrons, though each metal had only two or three gases. No larger cell was tried, and no second code has repeated a film.", "lab_check": "Against hydroxyls' measured O 1s shifts in eight crystalline hydroxides and oxyhydroxides, r²SCAN's were 14% (0.16 eV) off on average, mostly too small, which passes our bar of 25%. LAK's and HSE06's were 12% off. In amorphous InGaZnO₄, ZnGa₂O₄ and ZnAl₂O₄, seven separations of O 1s from a metal's line, less the same in that metal's own oxide, were 92% (0.23 eV) off in r²SCAN, which misses that bar, though the sources themselves scatter by 0.1 to 0.3 eV. The shifts of metal–metal bonds in GaSe and InSe had the right sign and were 33% too small, but are too few for a test. No shift at a vacancy or a hydride was checked.", "series": "XPS shifts: added H atoms in amorphous InGaZnO₄ of low density (4.75 g/cm³)", "cell": {"name": "cell 3, site 92, from a search of the whole cell", "atoms_with_no_defect": "In24 Ga24 Zn24 O96", "side_Å": 13.65, "film's_density_g/cm³": 4.75}, "charge": "−1", "hydrogen_is": "a hydroxyl", "atoms_within_4_Å_of_the_defect_or_described_below,_by_their_numbers_in_this_cell,_xyz_in_Å": "H 168: 0.00 0.00 0.00; O 117: -0.14 -0.63 0.72; Zn 54: -0.57 0.10 2.50; Zn 58: -1.83 -1.89 0.71; In 23: 1.42 -2.61 0.36; O 84: 1.92 0.85 -2.20; O 92: 2.91 -1.23 0.03; O 122: -1.31 -1.06 -2.71; O 158: -0.58 -3.26 0.06; O 125: 1.44 -2.27 -2.00; Ga 32: 2.90 -0.72 -1.79; O 83: -1.52 -1.73 2.74; O 154: 1.60 3.21 -0.18; In 5: -0.58 -3.08 -2.08; O 76: -1.10 1.77 3.15; O 142: -1.66 3.38 0.59; Ga 37: 2.39 2.59 -1.71; O 130: 0.76 -0.33 3.90; Ga 45: -4.01 -2.22 -0.36", "about_this_form": ["This form is a minimum in r²SCAN, but not in HSE06. Relaxing it in HSE06 in our DFT code led to another structure, with a move of 0.5 Å. All values here, HSE06's included, are at r²SCAN's structure.", "Unlike most, this form came from a search of the whole cell, and its H lies within 3.5 Å of the site.", "Its H is bonded as at charge +1, and metals nearby trap the two further electrons. Except in Ga-rich films with no In, such forms nearly always lie over their site's form at +1 in HSE06, even with the Fermi level at the conduction edge.", "The film doesn't go back once this defect is undone, so its changes include a lasting rearrangement."], "atoms": [{"line": "O 1s of atom 117", "is": "a hydroxyl's O", "neighbours_(and_how_many_O_each_metal_has)": "Zn at 1.98 Å (4 O), Zn at 2.10 Å (3 O), In at 2.54 Å (6 O); H at 0.966 Å", "from_the_defect_Å": 0.97, "in_the_perfect_film": "Zn at 1.93 Å (4 O), Zn at 2.04 Å (4 O), In at 2.10 Å (5 O), Zn at 2.19 Å (4 O)", "moved_from_there_Å": 1.4, "initial-state_shift_in_r²SCAN_eV": 0.65, "of_which_the_change_from_the_perfect_film_eV": 0.75, "shift_with_the_hole_eV": {"r²SCAN": 1.37, "LAK": 1.47, "HSE06": 1.37}}, {"line": "Ga 2p of atom 45", "is": "a metal with a share of the trapped electrons", "neighbours": "O at 1.85, 1.88 and 1.89 Å; nearest metal Zn at 2.45 Å", "from_the_defect_Å": 4.6, "in_the_perfect_film": "O at 1.82, 1.82, 1.84 and 1.87 Å; nearest metal Ga at 3.04 Å", "moved_from_there_Å": 0.49, "s_electrons_gained_in_r²SCAN": 0.09, "initial-state_shift_in_r²SCAN_eV": -0.41, "of_which_the_change_from_the_perfect_film_eV": -0.17, "shift_with_the_hole_eV": {"r²SCAN": -0.9, "LAK": -0.93, "HSE06": -0.96}}, {"line": "Zn 2p of atom 58", "is": "a metal with a share of the trapped electrons", "neighbours": "O at 1.97, 2.06 and 2.10 Å; nearest metal Ga at 2.45 Å", "from_the_defect_Å": 2.72, "in_the_perfect_film": "O at 1.89, 1.93, 1.98 and 2.06 Å; nearest metal Ga at 2.73 Å", "moved_from_there_Å": 0.43, "s_electrons_gained_in_r²SCAN": 0.07, "initial-state_shift_in_r²SCAN_eV": 0.62, "of_which_the_change_from_the_perfect_film_eV": 0.9, "shift_with_the_hole_eV": {"r²SCAN": -0.04, "LAK": -0.04, "HSE06": -0.11}}], "other_atoms_within_4_Å": {"columns": "the atom (and its neighbours), its distance from the defect in Å, its initial-state shift in r²SCAN, and the change in that from the perfect film, in eV", "rows": ["Zn 54 (4 O) 2.57 -0.04 0.10", "In 23 (6 O, was 5 O) 2.99 0.08 0.04", "O 84 (Ga2Zn) 3.04 0.04 0.02", "O 92 (In2Ga) 3.16 0.02 -0.10", "O 122 (In2Zn) 3.19 -0.17 0.21", "O 158 (In3Zn, was InGaZn) 3.32 -0.04 -0.11", "O 125 (In3Ga, was In3) 3.36 -0.25 -0.08", "Ga 32 (5 O, was 4 O) 3.49 -0.08 -0.06", "O 83 (GaZn3, was GaZn2) 3.58 0.25 0.91", "O 154 (Ga2Zn) 3.59 0.14 -0.07", "In 5 (5 O) 3.77 0.24 0.40", "O 76 (GaZn2) 3.78 -0.12 0.02", "O 142 (GaZn2) 3.82 -0.33 -0.14", "Ga 37 (4 O) 3.92 0.04 0.04", "O 130 (InZn2, was In2Zn2) 3.98 -0.35 -0.20"]}, "initial-state_shifts_in_r²SCAN_of_the_cell's_95_O_other_than_a_hydroxyl's": {"mean_change_from_the_perfect_film_of_the_10_within_4_Å_eV": 0.05, "greatest_eV": {"here": 0.77, "at_the_same_sites_in_the_perfect_film": 0.85}, "number_over_+0.8_eV": {"here": 0, "at_the_same_sites_in_the_perfect_film": 1}}, "rough_addition_to_the_shifts_beside_the_defect_if_it_were_alone,_with_no_background_or_free_carriers,_as_a_point_charge_in_the_film's_calculated_static_permittivity_eV": -0.31, "mean_seconds_for_one_hole_on_16_vCPUs,_with_the_last_two_starting_from_r²SCAN's_orbitals": {"the start in PBEsol": 356, "r²SCAN": 628, "LAK": 634, "HSE06": 2641}, "run_times": ["r²SCAN ground state, with core levels and field gradients, in VASP, 2 runs (168 to 169 atoms): 928 to 1,277 s each on 16 vCPUs (AMD EPYC, Intel Xeon).", "single points with a core hole in r²SCAN, then LAK, then HSE06, in VASP, 3 runs (169 atoms): 3,852 to 4,800 s each on 16 vCPUs (AMD EPYC, Intel Xeon).", "LAK ground state, with core levels and field gradients, in VASP (169 atoms): 844 s on 16 vCPUs (AMD EPYC).", "HSE06 ground state, with core levels and field gradients, in VASP (169 atoms): 3,559 s on 16 vCPUs (AMD EPYC)."]}